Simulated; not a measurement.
{"formula": "ScGe", "space_group": "Cmcm", "property": "core-level binding energy in X-ray photoemission", "of": {"line": "Sc 2p3/2"}, "method": {"name": "HSE06 without the valence electrons' spin–orbit coupling, with a core electron lifted to the Fermi level on one atom in a supercell of 48 atoms, and the valence electrons relaxed (ΔSCF)", "program": "dft", "known_error": "In our tests without moments, this calculation in HSE06 missed 25 measured lines of B to Ti by 0.45 eV on average, mostly on the low side."}, "notes": ["The energies are the calculation's own, with no measured line to set their scale. In the supercell, the DFT code's search for a lower state of the electrons was off. Satellites, vibrations and surfaces are left out."], "values": {"binding_energy_from_the_fermi_level_eV": 398.21, "counted_from": "the Fermi level"}, "structure": {"cell": {"a": 4.013, "b": 10.085, "c": 3.768}, "sites": [["Sc", "4c", 0, 0.1364, 0.25], ["Ge", "4c", 0, 0.4102, 0.25]], "relaxed_in": "r²SCAN", "starting_structure": "a calculated one from the Materials Project"}, "ground_state": {"method": "r²SCAN", "program": "dft", "energy_above_hull_meV_per_atom": 0, "magnetic_order": "none"}, "notes_on_the_results": {"notes": ["The same calculation in plain r²SCAN gives 400.69 eV. Part of that difference is the core's own, and alike in all of the element's crystals."]}, "run_times": {"this_property": ["HSE06 single point (4 atoms, 324 k-points): 34 s on 16 vCPUs (AMD EPYC).", "HSE06 ΔSCF core-level binding energy from a ground state and a spin-polarised core-hole run (48 atoms, 3×3×3 k-mesh): 73 min on 32 vCPUs (Intel Xeon).", "r²SCAN single point (4 atoms, 324 k-points): 5 s on 4 vCPUs (AMD EPYC).", "r²SCAN ΔSCF core-level binding energy from a ground state and a spin-polarised core-hole run (48 atoms, 3×3×3 k-mesh): 4.2 min on 16 vCPUs (AMD EPYC).", "Together these used 40 vCPU-hours."]}}